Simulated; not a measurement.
{"material": "amorphous As₃₅Te₆₅", "nominal_atomic_percent": {"As": 35.0, "Te": 65.0}, "how_its_cells_were_made": "A learned potential (a NEP) cooled 6 melts of about 99 atoms (starting temperature 1200 K) at 0.7 K/ps, under 0.3 GPa, and another, PET-MAD, annealed them. VASP, in r²SCAN+rVV10 without spin, then relaxed each glass's atoms and volume at 0 K. The melts were cooled under a load, which was chosen to bring six trial glasses near their measured densities. So fast a quench leaves more disorder than a real glass has, and the composition may really crystallise or unmix.", "cells": 6, "density": {"method": "The volume that VASP's r²SCAN+rVV10 gave after the learned potential's quench.", "known_error": "It was about 4% under the measured density in 32 chalcogenide glasses and films.", "g_per_cm3": 5.49}, "thermal_conductivity": {"method": "Calculated by the harmonic theory of Allen and Feldman, in r²SCAN+rVV10 without spin, by our plane-wave PAW DFT code. That relaxed each cell's atoms again at its volume, to 0.003 eV/Å, and found its force constants by perturbation theory, at 300 eV and Γ. They were interpolated to 4×4×4 wavevectors, with the long-ranged forces of the Born charges. Those forces are left out in cells 1, 2, 3 and 4, where the filled and empty levels at that k-point, which may be a defect's, lie within 0.5 eV, and the levels there are smeared by 0.05 eV. A mode's diffusivity sums its couplings to the others by the heat flux, and we gave that sum's delta function a Gaussian's standard deviation of 0.28 to 0.3 meV, which is four spacings of the lower half of the modes. The modes have Bose–Einstein statistics, and the structure is frozen at every temperature. Anharmonicity, the long free paths of sound waves, any electrons' heat and a film's interfaces are left out.", "known_error": "It usually reads low, and it failed its check on changes. For about 35 chalcogenide glasses and films at room temperature, it gave a median of about 0.75 of the measured value, and 0.6 to 1.15 for eight in ten. Most bulk selenides read about 0.7, as did Ge₂Sb₂Te₅, the best-measured film, while one laboratory's films and two Te-rich glasses mostly read high. It followed the changes among bulk Ge–Ga–Se glasses, but among like tellurides it did worse than assuming none. Other temperatures are unchecked, and many such glasses soften or crystallise below 600 K.", "numerical_tests": "In tests on about ten chalcogenide cells, another k-point moved the value at 300 K by up to 4%, and the recommended 500 eV by about 1% at most. Leaving out the Born charges' forces lowered it by 2 to 6%. VASP's force constants, with our own sum, gave 7% more in one cell. Twice the atoms moved GeSe₂'s by −1 ± 3%.", "cautions": ["Some of these results are doubtful; see the notes after them."], "at_300_k_w_per_m_k": 0.135, "its_standard_error_over_the_cells": 0.004, "by_cell_at_300_k_w_per_m_k": {"1": 0.141, "2": 0.142, "3": 0.14, "4": 0.128, "5": 0.141, "6": 0.118}, "thermal_diffusivity_at_300_k_mm2_per_s": 0.111, "by_temperature_w_per_m_k": {"100 K": 0.128, "150 K": 0.132, "200 K": 0.134, "250 K": 0.134, "300 K": 0.135, "400 K": 0.135, "500 K": 0.136, "600 K": 0.136}, "notes_on_the_results": {"cautions": ["In cells 1 and 6, some interpolated modes away from Γ are imaginary, and are left out."]}}, "minimum_thermal_conductivity": {"method": "Cahill and Pohl's formula, for comparison, with the speeds of sound from Voigt's averages of VASP's r²SCAN+rVV10 elastic constants. For those a learned potential proposed how the ions follow a strain.", "known_error": "It reads high. For about 35 chalcogenides, the value at 300 K was a median 1.3 times the measured one, and 1.1 to 2.1 for eight in ten. Such cells' Young's moduli average about 14% under the measured ones, so the speeds are probably a little low.", "longitudinal_and_transverse_speeds_km_per_s": [2.24, 1.2], "at_300_k_w_per_m_k": 0.25, "at_high_temperature_w_per_m_k": 0.25}, "thermodynamics": {"method": "Our harmonic sums over the same r²SCAN+rVV10 modes of our DFT code, at constant volume.", "known_error": "They weren't checked against measurements. They leave out anharmonicity, expansion, the glass transition and the configurational entropy.", "heat_capacity_j_per_g_k": {"100 K": 0.182, "150 K": 0.205, "200 K": 0.214, "250 K": 0.219, "300 K": 0.222, "400 K": 0.225, "500 K": 0.226, "600 K": 0.227}, "vibrational_entropy_at_300_k_j_per_k_and_mole_of_atoms": 47.9, "zero_point_energy_mev_per_atom": 19.8}, "vibrations": {"method": "Our sums over the same harmonic r²SCAN+rVV10 modes and Allen–Feldman diffusivities of our DFT code, with the cells pooled. A participation ratio is 1 where all atoms share a mode's energy equally.", "known_error": "They weren't checked against measurements. In four cells of various glasses, VASP's wavenumbers agreed within about 5 cm⁻¹ (root mean square). So small a cell describes the lowest band poorly, and overstates a localised mode's participation ratio.", "columns": ["per cent of the modes", "their mean diffusivity in mm²/s", "per cent of the conductivity at 300 K", "their mean participation ratio at Γ", "per cent of the infrared intensity at Γ, by the Born charges of cells 5 and 6"], "by_wavenumber_per_cm": {"0 to 20": [3.9, 0.424, 15.4, 0.39, 1.2], "20 to 40": [12.2, 0.256, 28.9, 0.45, 6.1], "40 to 60": [15.0, 0.177, 24.6, 0.45, 14.6], "60 to 80": [14.7, 0.126, 17.1, 0.42, 12.0], "80 to 100": [10.4, 0.071, 6.8, 0.32, 13.6], "100 to 120": [6.3, 0.04, 2.3, 0.19, 10.7], "120 to 140": [4.3, 0.023, 0.9, 0.1, 13.1], "140 to 160": [5.1, 0.017, 0.8, 0.09, 7.1], "160 to 180": [7.6, 0.017, 1.2, 0.11, 8.0], "180 to 200": [9.0, 0.017, 1.3, 0.12, 8.0], "200 to 220": [6.7, 0.01, 0.6, 0.09, 3.2], "220 to 240": [3.5, 0.003, 0.1, 0.05, 2.1], "240 to 260": [1.2, 0.002, 0.0, 0.04, 0.3]}}, "run_times": ["r²SCAN+rVV10 relaxation, perturbation theory and Allen–Feldman sums in our DFT code, 4 runs (97 to 102 atoms): 1,044 to 3,374 s each on 16 vCPUs (AMD EPYC).", "r²SCAN+rVV10 relaxation, perturbation theory with a field and Allen–Feldman sums in our DFT code, 2 runs (98 to 102 atoms): 3,048 to 3,933 s each on 16 vCPUs (AMD EPYC)."]}